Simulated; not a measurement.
{"material": "amorphous SiO₂/largely crystalline HfO₂ with an oxide layer of 75% Ti and 25% W", "family": "dipole layers between amorphous silica and largely crystalline hafnia", "design": {"dopant": "W", "codopant": "Ti", "share": 75}, "added_cations_1e14_per_cm2": {"Ti": 5.44, "W": 1.81}, "method": "Learned potentials made this structure. NEP89 quenched the two films, and PET-MAD relaxed them, and then, with every mass set to 25 u, melted the middle of the stack at 5000 K, held it at 3200 K for 4.5 ps, cooled it to 1400 K in 9 ps and then to 100 K, and relaxed it. r²SCAN at 500 eV (PAW, Γ point, dipole correction) then relaxed it for up to 12 steps, towards 0.12 eV/Å. Atoms tagged 0 stayed where the potentials put them, and those tagged 2 moved as one body. The undoped stacks' and crystalline oxides' values were calculated beforehand in the DFT code, with the same PAW files. A threshold shift is the vacuum step of a blank, which is the same stack with a layer of HfO₂, less this stack's.", "check_against_measurements": "This method missed its check: for six elements, differences between mean shifts were 0.32 V off, where 0.25 was allowed and predicting no change gives 0.44. That supports a large change's direction, and not its size. The other quantities are unchecked. Measured with Ti alone, in other stacks: about +0.25 V for 1 nm of its oxide (Maeng et al., Applied Physics Letters 96, 082905, 2010). No measured shift was compared for W.", "limits": "There is no silicon channel, gate metal or fixed charge, and the layer was put at the interface by hand. The potentials have no explicit long-range electrostatics. PET-MAD's energies favour large dipoles more than r²SCAN's do, so it probably exaggerates differences between layers. The slab's free faces can set its gap. The melt's height is fixed by an assumed volume for each oxide, which the added thickness mostly repeats.", "note": "This is one small glass. Its step scatters from glass to glass by 0.6 to 1.2 V, depending on the layer, so only the mean of many is a prediction. A state's shares are as the DFT code divides it among the atoms, and another division would give other shares.", "zero_of_the_shifts": "The blank only adds HfO₂ to HfO₂, which should shift nothing, yet its vacuum step lies 0.26 ± 0.05 V from that of the stack with no layer, for an unknown cause. So the zero of these shifts is unsure by about that much, and those from the blank were mostly more negative than the measured ones. This layer's mean shift is negative from the blank and positive from the stack with no layer, so the calculation doesn't show which way it moves a threshold.", "threshold_shift_of_all_cells_V": {"mean": -0.244, "standard_error": 0.078, "cells": 125, "mean_from_the_stack_with_no_layer": 0.011}, "r2SCAN": {"vacuum_step_hafnia_less_silica_eV": -0.629, "slab_gap_eV": 2.404, "highest_filled_state_shares": {"O": 0.93, "Si": 0.0, "Hf": 0.07, "Ti": 0.0, "W": 0.0}, "lowest_empty_state_shares": {"O": 0.32, "Si": 0.0, "Hf": 0.02, "Ti": 0.27, "W": 0.38}, "threshold_shift_V": 0.082, "largest_force_left_eV_per_angstrom": 0.053, "dopants": {"Ti": {"effective_coordination_number": 4.16, "oxygen_bond_angstrom": 1.847, "share_of_its_oxygens_on_Si": 0.23, "share_of_its_oxygens_on_Hf": 0.55}, "W": {"effective_coordination_number": 4.24, "oxygen_bond_angstrom": 1.825, "share_of_its_oxygens_on_Si": 0.0, "share_of_its_oxygens_on_Hf": 0.5}}, "Si_O_Si_bridges": 45, "oxygens_on_one_Si": 6, "O_O_bonds": 0}, "structure_from_the_learned_potentials": {"cell_angstrom": [10.5, 10.5, 29.0], "elements": "O O Si Si O O O O O Si O O O Si Si Si O O Si O Si O O Si O Si O Si O O O O O O O Si Si O Si O Si Si Si O O O Si Si O Si O O O O Si O O Si O O O O O O Si O O O O O Si O Hf O O O O Hf Hf Hf O O O O O Hf O Hf O Hf O O O O Hf Hf O O Hf O O O Hf Hf Hf O O O O Hf O O Hf O O Hf Hf O O O O O O O O Hf O Hf O O O O Hf O O O Hf Hf O Hf O O Hf O Ti Ti W O O O O O O O Ti O O Ti O W Ti O O Ti O O O O O O", "tags": "01011100010100111110101100111011011000000010000101000001101110110101001122121222111121212111222212121112122211222112112212211112111212212221121211111111111111111111111111", "positions_angstrom": [[4.548, 9.423, 6.083], [9.836, 3.527, 9.132], [1.286, 8.733, 8.692], [0.654, 2.652, 9.478], [5.488, 1.67, 12.509], [3.688, 0.958, 10.702], [8.358, 1.677, 8.253], [8.595, 7.397, 7.546], [8.01, 4.345, 7.358], [4.568, 6.553, 10.033], [7.079, 8.586, 5.593], [0.503, 1.662, 10.736], [4.397, 6.359, 8.47], [4.321, 5.8, 6.973], [5.497, 8.535, 11.889], [4.218, 0.734, 12.254], [8.721, 8.58, 9.679], [7.817, 5.521, 12.361], [9.187, 6.061, 11.662], [0.946, 1.65, 8.235], [9.359, 7.274, 8.974], [2.76, 8.645, 8.004], [5.932, 1.42, 9.486], [2.936, 4.281, 10.739], [8.089, 6.135, 5.367], [7.242, 4.876, 6.014], [9.345, 10.267, 11.422], [4.4, 1.974, 9.605], [4.576, 9.676, 12.552], [6.336, 0.711, 5.111], [4.703, 8.09, 10.535], [3.24, 5.864, 10.646], [6.229, 2.314, 7.15], [9.398, 5.415, 15.273], [2.396, 4.091, 12.238], [0.662, 1.818, 6.624], [0.393, 9.435, 6.017], [3.767, 2.085, 8.085], [6.037, 2.273, 5.553], [2.039, 2.406, 6.048], [8.977, 3.139, 7.822], [6.831, 1.205, 8.151], [0.403, 0.092, 11.12], [0.237, 0.528, 5.718], [6.647, 10.227, 7.53], [4.456, 2.57, 5.412], [3.451, 2.866, 6.668], [8.547, 8.884, 11.25], [1.895, 8.942, 5.575], [1.092, 4.446, 13.139], [9.952, 2.892, 6.539], [6.951, 3.549, 5.041], [3.434, 4.455, 6.95], [9.718, 8.455, 5.424], [8.378, 7.651, 5.959], [4.264, 3.442, 10.3], [1.795, 3.757, 9.719], [3.227, 8.516, 6.43], [4.611, 3.507, 15.248], [10.424, 5.169, 12.224], [3.175, 1.244, 13.426], [3.613, 6.975, 6.103], [7.417, 3.16, 13.984], [5.918, 5.866, 10.622], [6.135, 9.835, 6.033], [9.068, 6.046, 10.022], [0.512, 7.299, 8.868], [6.985, 9.08, 11.595], [0.296, 9.447, 7.63], [5.799, 5.492, 6.407], [6.21, 5.706, 12.216], [1.176, 9.588, 10.088], [1.488, 0.165, 22.429], [5.323, 8.919, 21.95], [8.583, 8.867, 18.277], [0.119, 0.169, 23.902], [1.138, 5.863, 17.761], [9.325, 1.914, 23.529], [1.487, 7.165, 22.428], [9.325, 8.913, 23.532], [7.146, 3.756, 16.745], [8.966, 5.408, 18.344], [3.285, 8.787, 18.216], [9.302, 7.192, 20.063], [5.368, 7.168, 23.908], [7.752, 7.031, 18.798], [8.18, 0.164, 23.958], [4.824, 5.026, 19.897], [2.6, 1.915, 22.145], [0.1, 5.472, 19.772], [6.44, 3.509, 20.236], [7.237, 7.412, 16.789], [0.12, 7.168, 23.902], [8.179, 3.665, 23.956], [4.072, 8.914, 23.533], [6.736, 7.165, 22.434], [6.548, 5.622, 15.054], [0.072, 5.421, 21.945], [3.052, 6.73, 17.819], [7.848, 1.915, 22.146], [3.848, 3.364, 20.096], [3.876, 0.083, 20.043], [7.799, 3.781, 18.741], [1.487, 3.665, 22.428], [4.844, 8.876, 19.809], [8.179, 7.164, 23.959], [5.368, 0.167, 23.907], [7.848, 5.416, 22.145], [1.253, 7.186, 20.223], [4.889, 1.723, 19.953], [7.85, 8.914, 22.146], [5.368, 3.667, 23.908], [4.072, 5.414, 23.534], [5.678, 7.192, 12.886], [9.246, 3.636, 20.089], [4.072, 1.914, 23.535], [7.632, 0.17, 18.701], [7.399, 8.617, 14.684], [0.073, 8.919, 21.945], [5.322, 5.42, 21.951], [6.338, 5.375, 18.52], [0.119, 3.666, 23.9], [2.927, 3.666, 23.956], [6.485, 0.201, 20.332], [5.787, 1.151, 15.375], [0.003, 1.967, 19.906], [3.305, 0.516, 16.651], [6.737, 0.164, 22.435], [2.064, 7.819, 16.217], [9.492, 2.821, 15.78], [1.477, 5.393, 14.386], [2.928, 0.165, 23.957], [5.28, 4.756, 16.576], [0.072, 1.92, 21.943], [2.601, 8.915, 22.142], [1.128, 0.205, 20.36], [9.324, 5.415, 23.53], [6.736, 3.665, 22.434], [5.321, 1.92, 21.95], [0.532, 6.34, 15.855], [3.836, 4.856, 18.004], [2.926, 7.165, 23.955], [10.429, 9.008, 19.843], [2.6, 5.415, 22.144], [6.095, 7.486, 15.304], [1.429, 1.274, 13.815], [5.076, 0.183, 16.621], [6.492, 7.484, 20.254], [0.753, 0.639, 15.502], [9.998, 8.046, 15.673], [0.657, 1.95, 17.903], [8.591, 0.148, 16.476], [9.186, 0.191, 19.982], [0.688, 2.911, 13.614], [7.985, 4.353, 15.218], [1.029, 0.016, 12.62], [0.636, 9.565, 17.957], [8.485, 8.738, 16.151], [5.38, 4.486, 12.799], [9.977, 1.425, 16.65], [5.639, 2.95, 13.809], [4.02, 6.92, 19.646], [8.647, 1.934, 18.211], [2.112, 9.473, 17.021], [1.173, 3.712, 20.274], [5.779, 1.453, 18.061], [4.561, 6.654, 16.353], [9.263, 7.654, 12.068], [5.047, 9.117, 15.702], [5.922, 9.488, 18.086]]}, "structure_after_r2SCAN": {"cell_angstrom": [10.5, 10.5, 29.0], "elements": "O O Si Si O O O O O Si O O O Si Si Si O O Si O Si O O Si O Si O Si O O O O O O O Si Si O Si O Si Si Si O O O Si Si O Si O O O O Si O O Si O O O O O O Si O O O O O Si O Hf O O O O Hf Hf Hf O O O O O Hf O Hf O Hf O O O O Hf Hf O O Hf O O O Hf Hf Hf O O O O Hf O O Hf O O Hf Hf O O O O O O O O Hf O Hf O O O O Hf O O O Hf Hf O Hf O O Hf O Ti Ti W O O O O O O O Ti O O Ti O W Ti O O Ti O O O O O O", "tags": "01011100010100111110101100111011011000000010000101000001101110110101001122121222111121212111222212121112122211222112112212211112111212212221121211111111111111111111111111", "positions_angstrom": [[4.548, 9.423, 6.083], [9.842, 3.524, 9.128], [1.286, 8.733, 8.692], [0.669, 2.663, 9.474], [5.629, 1.64, 12.46], [3.728, 0.98, 10.713], [8.358, 1.677, 8.253], [8.595, 7.397, 7.546], [8.01, 4.345, 7.358], [4.61, 6.548, 10.03], [7.079, 8.586, 5.593], [0.537, 1.671, 10.733], [4.397, 6.359, 8.47], [4.321, 5.8, 6.973], [5.563, 8.527, 11.88], [4.324, 0.745, 12.242], [8.755, 8.593, 9.681], [7.886, 5.515, 12.327], [9.25, 6.052, 11.632], [0.946, 1.65, 8.235], [9.364, 7.278, 8.97], [2.76, 8.645, 8.004], [5.943, 1.42, 9.482], [2.97, 4.289, 10.703], [8.089, 6.135, 5.367], [7.242, 4.876, 6.014], [9.416, 10.258, 11.458], [4.418, 1.982, 9.597], [4.643, 9.674, 12.531], [6.336, 0.711, 5.111], [4.774, 8.083, 10.523], [3.275, 5.875, 10.645], [6.229, 2.314, 7.15], [9.556, 5.462, 15.222], [2.458, 4.056, 12.198], [0.662, 1.818, 6.624], [0.393, 9.435, 6.017], [3.767, 2.085, 8.085], [6.037, 2.273, 5.553], [2.039, 2.406, 6.048], [8.977, 3.139, 7.822], [6.831, 1.205, 8.151], [0.462, 0.1, 11.126], [0.237, 0.528, 5.718], [6.647, 10.227, 7.53], [4.456, 2.57, 5.412], [3.451, 2.866, 6.668], [8.612, 8.884, 11.26], [1.895, 8.942, 5.575], [1.167, 4.45, 13.097], [9.952, 2.892, 6.539], [6.951, 3.549, 5.041], [3.434, 4.455, 6.95], [9.718, 8.455, 5.424], [8.378, 7.651, 5.959], [4.299, 3.465, 10.254], [1.814, 3.769, 9.692], [3.227, 8.516, 6.43], [4.828, 3.481, 15.23], [10.497, 5.163, 12.176], [3.308, 1.291, 13.415], [3.613, 6.975, 6.103], [7.596, 3.156, 13.912], [5.957, 5.845, 10.601], [6.135, 9.835, 6.033], [9.081, 6.04, 9.999], [0.512, 7.299, 8.868], [7.051, 9.074, 11.599], [0.296, 9.447, 7.63], [5.799, 5.492, 6.407], [6.28, 5.689, 12.194], [1.204, 9.593, 10.077], [1.697, 0.189, 22.357], [5.532, 8.943, 21.878], [8.802, 8.872, 18.212], [0.329, 0.193, 23.83], [1.335, 5.866, 17.689], [9.534, 1.938, 23.457], [1.697, 7.189, 22.356], [9.534, 8.937, 23.46], [7.359, 3.765, 16.681], [9.183, 5.43, 18.277], [3.509, 8.809, 18.135], [9.503, 7.212, 20.011], [5.577, 7.192, 23.836], [7.969, 7.052, 18.739], [8.389, 0.188, 23.886], [5.05, 5.056, 19.835], [2.809, 1.939, 22.073], [0.303, 5.493, 19.701], [6.649, 3.536, 20.161], [7.436, 7.433, 16.722], [0.33, 7.192, 23.83], [8.389, 3.689, 23.884], [4.282, 8.937, 23.461], [6.946, 7.189, 22.362], [6.732, 5.629, 14.993], [0.282, 5.445, 21.873], [3.252, 6.741, 17.766], [8.057, 1.939, 22.074], [4.066, 3.398, 20.026], [4.087, 0.11, 19.973], [8.022, 3.805, 18.68], [1.697, 3.689, 22.356], [5.061, 8.91, 19.746], [8.388, 7.188, 23.887], [5.578, 0.191, 23.835], [8.058, 5.44, 22.073], [1.466, 7.213, 20.133], [5.095, 1.749, 19.883], [8.06, 8.938, 22.074], [5.578, 3.691, 23.836], [4.281, 5.438, 23.462], [5.756, 7.177, 12.857], [9.445, 3.663, 20.037], [4.282, 1.938, 23.463], [7.858, 0.177, 18.647], [7.585, 8.623, 14.613], [0.283, 8.943, 21.874], [5.531, 5.444, 21.879], [6.555, 5.396, 18.442], [0.329, 3.69, 23.828], [3.137, 3.69, 23.884], [6.684, 0.21, 20.26], [5.997, 1.12, 15.303], [0.21, 1.991, 19.84], [3.506, 0.538, 16.561], [6.946, 0.188, 22.363], [2.255, 7.815, 16.149], [9.69, 2.87, 15.744], [1.604, 5.413, 14.312], [3.137, 0.188, 23.885], [5.489, 4.768, 16.526], [0.282, 1.944, 21.871], [2.81, 8.939, 22.07], [1.327, 0.231, 20.281], [9.533, 5.439, 23.458], [6.946, 3.689, 22.362], [5.531, 1.944, 21.878], [0.71, 6.362, 15.808], [4.043, 4.878, 17.943], [3.136, 7.189, 23.883], [10.646, 9.034, 19.771], [2.809, 5.439, 22.072], [6.279, 7.494, 15.266], [1.548, 1.313, 13.757], [5.276, 0.186, 16.568], [6.701, 7.496, 20.184], [0.909, 0.672, 15.425], [10.184, 8.077, 15.624], [0.872, 1.964, 17.836], [8.788, 0.179, 16.44], [9.384, 0.197, 19.93], [0.747, 2.929, 13.584], [8.169, 4.357, 15.147], [1.156, 0.02, 12.588], [0.857, 9.583, 17.878], [8.665, 8.769, 16.076], [5.477, 4.457, 12.783], [10.172, 1.461, 16.599], [5.817, 2.92, 13.778], [4.235, 6.946, 19.574], [8.871, 1.954, 18.172], [2.331, 9.479, 16.944], [1.374, 3.731, 20.197], [5.987, 1.458, 17.987], [4.758, 6.666, 16.299], [9.342, 7.642, 12.039], [5.234, 9.111, 15.659], [6.152, 9.496, 18.011]]}, "run_times": ["melt and quench of 2 cells with the learned potential PET-MAD, 64 runs (170 atoms): 3,708 to 6,446 s each on 4 vCPUs (AMD EPYC).", "r²SCAN relaxation, 128 runs (170 atoms): 111 to 1,023 s each on 16 vCPUs (AMD EPYC, Intel Xeon).", "HSE06 single point, 4 runs (170 atoms): 633 to 946 s each on 16 vCPUs (AMD EPYC, Intel Xeon)."]}